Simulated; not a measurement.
{"material": "amorphous Hf₀.₉Ti₀.₁O₂ on monolayer MoS₂", "family": "amorphous insulators on monolayer channels", "design": {"channel": "MoS2", "host": "Hf", "guest": "Ti", "share": 0.1, "nitrogen": 0}, "what": "one cell of amorphous Hf₀.₉Ti₀.₁O₂", "formula": "Hf30Ti3O66", "method": "Quenched from the melt with the learned potential PET-MAD, which also gave the vibrations, and relaxed with its cell in r²SCAN (our DFT code). The gap with vibrations is from one snapshot, so its difference from the gap at rest is noisy. A gap is at Γ. It passes over one filled level for every 20 anions, and up to as many empty ones that are spread over fewer than ten atoms. The optical permittivity is from r²SCAN in VASP.", "check_against_measurements": {"summary": "This method failed its check, against 20 barriers for holes by photoemission on MoS₂ and WS₂ of one or more layers. A change of insulator was 1.31 eV off (root mean square), where 0.5 was allowed and predicting no change gives 1.28. The values were 1.0 eV off, and the worst, one each of TiO₂ and ZnO, 2.5 eV. Three changes of channel on silica were 0.95 eV off, against 0.57. Six conduction edges by internal photoemission were from 0.4 eV too low to 1.4 eV too high. These figures are from before hydrogen was tethered to the anions in the melt. The channel's gap, which the barrier for electrons subtracts, is unchecked, as are the density, the permittivity and the bonds.", "properties": {}}, "caveats": ["By our own rule, a cell is partly crystallised if its cations' strongest Bragg peak is over half a perfect crystal's. Glassy ones have 0.15 to 0.4 of it, and some lie between.", "The hybrid's gaps of these glasses can miss those of real films by about 2 eV either way. Silica's is 9.9 eV against a measured 8.9 (Afanas'ev and Stesmans, 2000)."], "quench_ps": 14.1, "partly_crystallised": false, "density_g_cm3": 8.08, "optical_permittivity_zz": 4.014, "gap_ev": {"r2scan": 3.941, "hse06": 5.222, "dielectric_dependent_pbe0": 5.989, "dielectric_dependent_pbe0_with_vibrations": 6.001}, "cations": {"Hf": {"anions_around": 6.233, "median_bond_angstrom": 2.099}, "Ti": {"anions_around": 5.333, "median_bond_angstrom": 1.941}}, "largest_force_left_ev_angstrom": 0.05, "structure_from_learned_potential": {"lattice_angstrom": [[11.055, 0.0, 0.0], [0.0, 11.055, 0.0], [0.0, 0.0, 11.055]], "sites_fractional": [["O", 0.2336, 0.9521, 0.8156], ["O", 0.0967, 0.5499, 0.0156], ["O", 0.977, 0.9117, 0.9399], ["Hf", 0.7093, 0.6308, 0.3741], ["Hf", 0.5346, 0.7268, 0.6438], ["O", 0.8902, 0.6875, 0.0293], ["Hf", 0.6739, 0.1597, 0.6064], ["Hf", 0.5711, 0.2455, 0.2419], ["O", 0.2774, 0.4018, 0.9444], ["O", 0.507, 0.0865, 0.6023], ["Hf", 0.368, 0.8673, 0.1512], ["O", 0.7702, 0.4719, 0.4828], ["O", 0.0076, 0.3334, 0.8357], ["Hf", 0.1065, 0.3545, 0.0039], ["O", 0.7632, 0.2228, 0.956], ["O", 0.0764, 0.896, 0.163], ["O", 0.832, 0.5448, 0.2567], ["Ti", 0.143, 0.5756, 0.3173], ["O", 0.4215, 0.2411, 0.8094], ["O", 0.0658, 0.042, 0.6236], ["Hf", 0.312, 0.7417, 0.4534], ["Hf", 0.8592, 0.0618, 0.9619], ["O", 0.05, 0.2808, 0.5353], ["O", 0.2205, 0.1907, 0.7358], ["O", 0.2075, 0.8399, 0.5961], ["O", 0.949, 0.2169, 0.324], ["O", 0.2981, 0.3054, 0.4608], ["O", 0.2955, 0.0764, 0.5297], ["Hf", 0.5806, 0.2096, 0.9115], ["O", 0.8289, 0.9129, 0.2417], ["Hf", 0.8326, 0.3724, 0.872], ["O", 0.4958, 0.9469, 0.2613], ["Hf", 0.0476, 0.2111, 0.6966], ["O", 0.6887, 0.0888, 0.2381], ["Hf", 0.2792, 0.767, 0.7581], ["Hf", 0.2834, 0.5767, 0.0189], ["Hf", 0.3679, 0.2158, 0.6213], ["O", 0.9822, 0.961, 0.408], ["O", 0.4616, 0.3958, 0.305], ["Hf", 0.8469, 0.3673, 0.3548], ["O", 0.9356, 0.8253, 0.6733], ["O", 0.5268, 0.5824, 0.4116], ["Hf", 0.4426, 0.0049, 0.4354], ["Hf", 0.1527, 0.9774, 0.478], ["Hf", 0.4248, 0.4439, 0.4895], ["Hf", 0.0614, 0.7691, 0.0184], ["O", 0.4523, 0.82, 0.786], ["O", 0.9446, 0.0891, 0.8017], ["O", 0.1606, 0.104, 0.3274], ["O", 0.7987, 0.5182, 0.7774], ["O", 0.3731, 0.7197, 0.2714], ["O", 0.2519, 0.5199, 0.1996], ["O", 0.2508, 0.7559, 0.0468], ["O", 0.3562, 0.6699, 0.618], ["O", 0.0399, 0.6621, 0.202], ["O", 0.6643, 0.0806, 0.7893], ["Hf", 0.8328, 0.0769, 0.3513], ["Hf", 0.1217, 0.0897, 0.1458], ["O", 0.4917, 0.1624, 0.3769], ["O", 0.7511, 0.0031, 0.5159], ["Hf", 0.5869, 0.9224, 0.8683], ["O", 0.7596, 0.2214, 0.4522], ["O", 0.6918, 0.6771, 0.5609], ["O", 0.1351, 0.2843, 0.1736], ["O", 0.4527, 0.5577, 0.0934], ["O", 0.4698, 0.0493, 0.9141], ["O", 0.2818, 0.0166, 0.078], ["O", 0.6693, 0.8403, 0.719], ["O", 0.5548, 0.3215, 0.5792], ["O", 0.1149, 0.7535, 0.8385], ["O", 0.3425, 0.4049, 0.6559], ["O", 0.2918, 0.9102, 0.3684], ["O", 0.5977, 0.3857, 0.8573], ["O", 0.8501, 0.7455, 0.4208], ["O", 0.6539, 0.7427, 0.25], ["O", 0.7176, 0.3444, 0.2419], ["O", 0.5363, 0.5431, 0.6856], ["Hf", 0.9719, 0.8162, 0.2983], ["Hf", 0.0449, 0.9244, 0.7683], ["O", 0.043, 0.4492, 0.3468], ["O", 0.1274, 0.7296, 0.3956], ["O", 0.1483, 0.1739, 0.9721], ["O", 0.774, 0.2927, 0.7007], ["Hf", 0.6953, 0.4577, 0.6476], ["O", 0.7191, 0.9494, 0.9987], ["Hf", 0.4227, 0.4392, 0.81], ["Hf", 0.2954, 0.0998, 0.8939], ["Ti", 0.4195, 0.5534, 0.2494], ["Hf", 0.6529, 0.9057, 0.1749], ["O", 0.4802, 0.833, 0.5044], ["O", 0.9478, 0.1048, 0.1046], ["O", 0.9158, 0.41, 0.0377], ["O", 0.3432, 0.607, 0.8479], ["Hf", 0.1346, 0.2788, 0.3729], ["O", 0.5162, 0.2286, 0.0751], ["O", 0.5143, 0.8513, 0.0462], ["Ti", 0.9254, 0.5606, 0.1153], ["Hf", 0.7945, 0.8341, 0.5782], ["O", 0.2857, 0.5538, 0.419]]}, "structure_after_r2scan": {"lattice_angstrom": [[10.98, 0.188, 0.105], [0.188, 11.323, 0.166], [0.105, 0.166, 10.841]], "sites_fractional": [["O", 0.2268, 0.9536, 0.8216], ["O", 0.101, 0.5459, 0.0245], ["O", 0.9751, 0.914, 0.9502], ["Hf", 0.7159, 0.6318, 0.3782], ["Hf", 0.5332, 0.7224, 0.6472], ["O", 0.8957, 0.6892, 0.0269], ["Hf", 0.6754, 0.152, 0.5995], ["Hf", 0.5712, 0.2463, 0.2368], ["O", 0.2807, 0.4039, 0.9468], ["O", 0.5077, 0.0841, 0.5977], ["Hf", 0.3677, 0.8653, 0.1516], ["O", 0.7628, 0.465, 0.4811], ["O", 0.0067, 0.3331, 0.8375], ["Hf", 0.1082, 0.3574, 0.0015], ["O", 0.7592, 0.2168, 0.9598], ["O", 0.0888, 0.8965, 0.1651], ["O", 0.8332, 0.5409, 0.2558], ["Ti", 0.1476, 0.5789, 0.3239], ["O", 0.4152, 0.239, 0.8081], ["O", 0.0541, 0.05, 0.6241], ["Hf", 0.3075, 0.7463, 0.4573], ["Hf", 0.858, 0.0593, 0.9788], ["O", 0.0488, 0.2863, 0.5345], ["O", 0.2136, 0.189, 0.734], ["O", 0.2018, 0.8491, 0.6024], ["O", 0.9541, 0.2251, 0.3234], ["O", 0.3016, 0.3103, 0.4577], ["O", 0.2946, 0.0785, 0.5319], ["Hf", 0.5766, 0.2018, 0.9056], ["O", 0.8311, 0.9102, 0.2385], ["Hf", 0.8303, 0.3658, 0.8814], ["O", 0.4938, 0.9434, 0.2595], ["Hf", 0.038, 0.2135, 0.6975], ["O", 0.6879, 0.0881, 0.2239], ["Hf", 0.278, 0.7709, 0.7672], ["Hf", 0.2887, 0.5742, 0.0218], ["Hf", 0.3658, 0.2159, 0.6164], ["O", 0.9869, 0.9687, 0.3997], ["O", 0.4696, 0.3996, 0.306], ["Hf", 0.8402, 0.3653, 0.3465], ["O", 0.9289, 0.8391, 0.6758], ["O", 0.5325, 0.5812, 0.4062], ["Hf", 0.4418, 0.0036, 0.4351], ["Hf", 0.1519, 0.9882, 0.4813], ["Hf", 0.4296, 0.4462, 0.4928], ["Hf", 0.0649, 0.7734, 0.0245], ["O", 0.4508, 0.8184, 0.7919], ["O", 0.9463, 0.0924, 0.8174], ["O", 0.1686, 0.1132, 0.3305], ["O", 0.7897, 0.505, 0.7787], ["O", 0.3712, 0.7209, 0.2726], ["O", 0.2608, 0.5237, 0.207], ["O", 0.2579, 0.7529, 0.0377], ["O", 0.3528, 0.6778, 0.6246], ["O", 0.0413, 0.668, 0.2048], ["O", 0.6641, 0.0772, 0.784], ["Hf", 0.8392, 0.0827, 0.329], ["Hf", 0.1247, 0.0928, 0.1521], ["O", 0.4858, 0.1566, 0.3667], ["O", 0.7494, 0.0009, 0.5062], ["Hf", 0.5855, 0.9193, 0.8668], ["O", 0.7526, 0.2167, 0.4364], ["O", 0.6919, 0.6802, 0.5609], ["O", 0.1374, 0.2885, 0.172], ["O", 0.461, 0.5607, 0.0914], ["O", 0.4675, 0.0474, 0.9106], ["O", 0.2827, 0.0166, 0.0796], ["O", 0.6658, 0.8352, 0.7185], ["O", 0.5529, 0.312, 0.5788], ["O", 0.1091, 0.7571, 0.841], ["O", 0.3342, 0.4026, 0.6547], ["O", 0.2892, 0.9123, 0.3694], ["O", 0.595, 0.3742, 0.8432], ["O", 0.8563, 0.7437, 0.4223], ["O", 0.6592, 0.7438, 0.2513], ["O", 0.72, 0.3403, 0.2259], ["O", 0.5283, 0.5324, 0.6666], ["Hf", 0.9789, 0.8206, 0.3041], ["Hf", 0.0396, 0.9294, 0.7705], ["O", 0.0506, 0.4554, 0.3468], ["O", 0.1269, 0.7286, 0.403], ["O", 0.1444, 0.1758, 0.9771], ["O", 0.7834, 0.2803, 0.6956], ["Hf", 0.6919, 0.4387, 0.6512], ["O", 0.718, 0.9496, 0.9959], ["Hf", 0.4165, 0.4339, 0.8055], ["Hf", 0.2903, 0.0974, 0.8923], ["Ti", 0.4296, 0.5577, 0.2516], ["Hf", 0.6541, 0.9043, 0.1749], ["O", 0.4796, 0.832, 0.5075], ["O", 0.9419, 0.0977, 0.1307], ["O", 0.9162, 0.4148, 0.0384], ["O", 0.3475, 0.6033, 0.8467], ["Hf", 0.1383, 0.2863, 0.3714], ["O", 0.5099, 0.2297, 0.0712], ["O", 0.5172, 0.849, 0.0455], ["Ti", 0.9333, 0.5636, 0.1143], ["Hf", 0.791, 0.8352, 0.5755], ["O", 0.2911, 0.5603, 0.428]]}, "run_times": ["r²SCAN and HSE06 on the channel in our DFT code, 2 runs (3 to 12 atoms): 8 to 30 s each on 16 vCPUs (AMD EPYC, Intel Xeon).", "melt, quench and vibrations of the glass with PET-MAD, 6 runs (99 atoms): 1,401 to 1,451 s each on 4 vCPUs (AMD EPYC).", "r²SCAN relaxation of the glass in our DFT code, 6 runs (99 atoms): 182 to 562 s each on 16 vCPUs (AMD EPYC).", "levels of the glass in our DFT code, once with HSE06 and twice with dielectric-dependent PBE0, 6 runs (99 atoms): 435 to 839 s each on 16 vCPUs (AMD EPYC, Intel Xeon).", "melt and quench of the film with PET-MAD, 16 runs (123 atoms): 1,902 to 2,553 s each on 4 vCPUs (AMD EPYC).", "relaxation of the sheet on the film with PET-MAD and D3, 16 runs (159 atoms): 427 to 635 s each on 4 vCPUs (AMD EPYC).", "r²SCAN+rVV10 relaxation of the stack in our DFT code, 16 runs (159 atoms): 98 to 175 s each on 16 vCPUs (AMD EPYC, Intel Xeon)."]}